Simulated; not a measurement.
{"formula": "Tl2PtAs2S6", "space_group": "P-3", "property": "orbital make-up of the electronic states", "method": {"name": "r²SCAN+rVV10, with Löwdin's projections of the states", "program": "our DFT code", "known_error": "In our tests on 61 crystals, our DFT code and VASP agreed within 0.05 eV on a centre and 1 point on a share nine times in ten, but another choice of orbitals often changes a share by 10 to 60% of itself, and typically moves a centre by 0.1 eV, or by 0.3 for an early metal's d and 0.7 for a metal's p."}, "notes": ["Our DFT code projects the states on free atoms' orbitals, made orthogonal by Löwdin's method, and our own script averages over energy, so counts and shares are approximate.", "A shell's centre is the mean energy of the middle 80% of its filled states, over all its element's atoms, and its marks are the means around their 10% and 90% points. Its count includes its share of the bonds, so a formally empty shell has one too.", "Energies are from the valence-band top, and states are counted down to −12 eV, or −17 for Tl 6s, Tl 6p, As 4s, As 4p and S 3p. A shell may have gaps between its marks, so its centre is a mean and needn't be a level. Weight in a distant band can pull a mark far out, and the centre too.", "The shares of the highest filled and the lowest empty state are means over any states that are degenerate with them. Those within 0.3 eV can differ, since a flatter band nearby can outweigh that state.", "The rest of the states lies in shells that aren't named, such as most elements' outer s, or in no orbital, as between the atoms. Most metals' empty p shells aren't projected on, so their neighbours' counts and shares take in part of that weight.", "These states are calculated without spin–orbit coupling, which would split Pt 5d and Tl 6p.", "The remaining notes are on the crystal's structure and ground state.", "Without spin–orbit coupling, a narrow gap in r²SCAN+rVV10 of a compound of Sb, Te, Hg or Tl can be too wide as well as too narrow."], "structure": {"cell": {"a": 6.491, "c": 7.052}, "sites": [["Tl", "2d", "1/3", "2/3", 0.3935], ["Pt", "1a", 0, 0, 0], ["As", "2d", "1/3", "2/3", 0.9466], ["S", "6g", 0.1164, 0.3244, 0.7844]], "relaxed_in": "r²SCAN+rVV10", "starting_structure": "a calculated one, made by putting other elements into a structure from the Materials Project or the Crystallography Open Database and relaxing it with the learned potential PET-OMat"}, "values": {"filled_shells": {"Tl 6s": {"electrons_per_atom": 1.9, "centre_eV": -4.32, "lower_mark_eV": -6.4, "upper_mark_eV": -1.1}, "Tl 6p": {"electrons_per_atom": 1.0, "centre_eV": null, "lower_mark_eV": null, "upper_mark_eV": -1.2}, "Pt 5d": {"electrons_per_atom": 8.3, "centre_eV": -4.28, "lower_mark_eV": -6.1, "upper_mark_eV": -1.6}, "As 4s": {"electrons_per_atom": 1.7, "centre_eV": -10.9, "lower_mark_eV": -15.2, "upper_mark_eV": -3.3}, "As 4p": {"electrons_per_atom": 2.8, "centre_eV": null, "lower_mark_eV": null, "upper_mark_eV": -1.5}, "S 3p": {"electrons_per_atom": 4.4, "centre_eV": -2.98, "lower_mark_eV": -6.6, "upper_mark_eV": -0.7}}, "shares_within_0.3_eV_of_the_valence_band_top_percent": {"S 3p": 88, "Pt 5d": 4, "As 4s": 2, "Tl 6s": 2, "As 4p": 2, "Tl 6p": 1, "the rest": 1}, "shares_within_0.3_eV_of_the_conduction_band_bottom_percent": {"S 3p": 44, "Pt 5d": 26, "Tl 6p": 9, "Tl 6s": 3, "As 4p": 3, "As 4s": 2, "the rest": 12}, "shares_of_the_highest_filled_state_percent": {"S 3p": 89, "Pt 5d": 5, "Tl 6s": 2, "As 4s": 2, "the rest": 1}, "shares_of_the_lowest_empty_state_percent": {"S 3p": 40, "Pt 5d": 27, "Tl 6p": 11, "Tl 6s": 6, "As 4p": 3, "As 4s": 1, "the rest": 13}}, "ground_state": {"method": "r²SCAN+rVV10", "program": "our DFT code", "energy_above_hull_meV_per_atom": 11, "magnetic_order": "none"}, "notes_on_the_results": {"notes": ["Part of Tl 6p lies far down, among the s bands, which pull its lower mark down to −14.2 eV, and can pull its centre too, which comes out at −4.68 eV, so neither is given as a value.", "Part of As 4p lies far down, among the s bands, which pull its lower mark down to −12.8 eV, and can pull its centre too, which comes out at −4.93 eV, so neither is given as a value."]}, "run_times": {"this_property": ["Our DFT code, r²SCAN+rVV10 single point with density of states (11 atoms, 100 k-points, 800-point k-mesh for the density of states): 24 s on 16 vCPUs (Intel Xeon)."]}}